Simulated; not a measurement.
{"formula": "NiGe3P4", "space_group": "I-42m", "property": "dielectric response", "method": {"name": "r²SCAN perturbation theory, at 0 K", "program": "dft", "known_error": "In our tests against measurements, in r²SCAN, electronic permittivities were typically 5% off (81 crystals)."}, "notes": ["HSE06, or a U, can also open a gap in a crystal that is really a metal, and an insulator's response then doesn't apply to it."], "caution": "Some of these results are doubtful; see the notes after them.", "structure": {"cell": {"a": 5.316, "c": 10.658}, "sites": [["Ni", "2a", 0, 0, 0], ["Ge", "2b", 0, 0, 0.5], ["Ge", "4d", 0, 0.5, 0.25], ["P", "8i", 0.2336, 0.2336, 0.1154]], "relaxed_in": "r²SCAN", "starting_structure": "a calculated one from the Alexandria database"}, "values": {"static_permittivity": null, "electronic_permittivity": null, "ionic_permittivity": null, "refractive_index": null, "principal_refractive_indices": null, "birefringence": null, "reflectance_below_the_gap": null, "electronic_polarisability_Å3_per_formula_unit": null, "static_permittivity_tensor": null, "electronic_permittivity_tensor": null, "born_charges_e": null, "infrared_active_frequencies_cm-1": null, "permittivity_that_each_adds": null, "other_optical_frequencies_cm-1": null, "highest_polar_longitudinal_frequency_cm-1": null}, "ground_state": {"method": "r²SCAN", "program": "dft", "energy_above_hull_meV_per_atom": 7, "magnetic_order": "none"}, "notes_on_the_results": {"notes": ["No permittivity is given. In r²SCAN the crystal has no gap, so it screens a steady field completely.", "The crystal has no gap in r²SCAN, and a separate run found one of 0.34 eV in HSE06.", "The remaining notes are on the crystal's structure and ground state.", "The ground state's bands, in r²SCAN, touch or overlap only slightly, and that functional can close a real gap."]}}